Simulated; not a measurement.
{"formula": "Li2BaSnTe4", "space_group": "I-42m", "property": "Mössbauer parameters", "of": {"nucleus": "119Sn"}, "method": {"name": "r²SCAN+rVV10", "program": "dft", "known_error": "In our tests its isomer shifts missed 27 measured ones by 0.12 mm/s on average, and its splittings were typically a quarter off, and too large for tin(II)."}, "notes": ["The parameters are for atoms at rest. Velocities are for the γ ray of 23.87 keV. The splitting has the sign of eQVzz, for the excited level's tabulated quadrupole moment Q of −132 mb (Stone, IAEA, INDC(NDS)-0833, 2021).", "The isomer shift is against CaSnO₃ or SnO₂, from the density at the nucleus by a straight line that is fitted to the measured shifts of 27 sites. How well it ranks similar crystals hasn't been tested.", "Spin–orbit coupling is left out, which can move the gradients at and beside Sn and Te. In our tests it moved some heavy elements' by next to nothing, and Bi's in Bi₂Se₃ by over half.", "The remaining notes are on the crystal's structure and ground state.", "Without spin–orbit coupling, a narrow gap in r²SCAN+rVV10 of a compound of Sb, Te, Hg or Tl can be too wide as well as too narrow."], "structure": {"cell": {"a": 7.72, "c": 8.914}, "sites": [["Li", "4d", 0, 0.5, 0.25], ["Ba", "2a", 0, 0, 0], ["Sn", "2b", 0, 0, 0.5], ["Te", "8i", 0.2065, 0.2065, 0.3238]], "relaxed_in": "r²SCAN+rVV10", "starting_structure": "a calculated one, made by putting other elements into a structure from the Materials Project or the Crystallography Open Database and relaxing it with the learned potential PET-OMat"}, "values": {"sites": {"Sn": {"isomer_shift_mm_per_s": 1.79, "quadrupole_splitting_mm_per_s": -0.05, "Vzz_1e21_V_per_m2": 0.62, "asymmetry": 0, "Vzz_axis": "along c"}}}, "ground_state": {"method": "r²SCAN+rVV10", "program": "dft", "energy_above_hull_meV_per_atom": 2, "magnetic_order": "none"}, "notes_on_the_results": {"notes": ["By Löwdin's projections, Sn's valence shell holds 1.35 s and 2.27 p electrons, of which the p orbital along the axis of Vzz holds 0.76 electrons, and the two across it 0.76 each on average. These counts move charge from anions to cations, so they compare only between sites with like neighbours, and to about 0.03 electron. In our tests an imbalance of under 0.2 electron followed the gradient poorly. In a few test crystals an s electron was worth about +3.6 mm/s of shift, and a p electron −0.4."]}, "run_times": {"this_property": ["r²SCAN+rVV10 single point with electric field gradients (8 atoms, 192 k-points): 32 s on 4 vCPUs (Intel Xeon).", "r²SCAN+rVV10 single point (8 atoms, 192 k-points): 43 s on 4 vCPUs (Intel Xeon).", "Together these used 5.0 vCPU-minutes."]}}